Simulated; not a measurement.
{"formula": "TbFeC2", "space_group": "Amm2", "property": "phonon-limited electrical resistivity", "method": {"name": "An attempt at harmonic phonons and their coupling to the electrons by linear response in r²SCAN, without spin–orbit coupling, and then at the Boltzmann equation, whose result our own script scales to the converged plasma energy", "program": "our DFT code", "known_error": "In our tests it gave 0.35 to 1.6 times the measured resistivities of 37 compounds, and typically 0.85 times, but no crystal in those tests has 4f moments."}, "notes": ["Spin fluctuations are left out, and if they are strong here they would add to the resistivity. The 4f moments of Tb, which would scatter the carriers too, are left out.", "The remaining notes are on the crystal's structure and ground state.", "Tb is calculated as trivalent, with its 4f electrons held in the core, so their moment and levels are left out. Its PAW file is pslibrary's, regenerated with an added f projector that was set by agreement with VASP.", "r²SCAN puts the magnetic metals Cr, Fe and Co too low in energy beside many of their compounds, so one that has been made can seem unstable, most of all where that element is among its competing phases.", "r²SCAN can give a metal moments that are too large, or that the real one lacks, and can choose the wrong order."], "caution": "Some of these results are doubtful; see the notes after them.", "structure": {"cell": {"a": 3.759, "b": 4.521, "c": 5.895}, "sites": [["Tb", "2a", 0, 0, 0], ["Fe", "2b", 0.5, 0, 0.4066], ["C", "4e", 0.5, 0.1561, 0.7166]], "relaxed_in": "r²SCAN", "starting_structure": "a calculated one from the Materials Project"}, "values": {"resistivity_300K_microohm_cm": null}, "ground_state": {"method": "r²SCAN", "program": "our DFT code", "energy_above_hull_meV_per_atom": 15, "magnetic_order_without_4f_moments": "antiferromagnetic"}, "notes_on_the_results": {"notes": ["No value is given. The ground state has moments, which a run in PBEsol didn't keep, and this calculation is of the crystal without them.", "The run for the linear response has 19.9 times as many states at the Fermi level as the ground state's, so its coupling could be that of another state. Relaxed again, its volume is 2.9% smaller. The run's numbers follow all the same. They may be far off.", "Our DFT code relaxed the crystal again in r²SCAN, where its volume is 2.9% smaller. Linear response gave its harmonic phonons and their coupling to the electrons, on a mesh that stands for a supercell 11 Å wide. The electrons' smearing of 0.4 eV, with which the phonons were calculated, can hide a weak charge-density wave. For the sums over the Fermi surface, the phonons and their coupling were interpolated onto a much denser mesh.", "By the Boltzmann equation, phonons give a perfect crystal 45.1 μΩ cm at 300 K, as the inverse of its mean conductivity. It is 117 along a, 63.7 along b and 23.7 along c.", "Carriers, in r²SCAN: a plasma energy of 3.56 eV, 0.66 states per eV per atom at the Fermi level, and a root mean square speed of 0.30 × 10⁶ m/s. The plasma energy is a root mean square over directions. It is 1.98 along a, 3.47 along b and 4.69 along c. The density of states is averaged over much less than 0.1 eV, and a mean over that range differs from it.", "Scattering: λ = 0.76, and λ_tr = 0.70 with each collision counted by how much it turns the current. Half of λ_tr comes from phonons under 25.9 meV. The lifetime, by Drude's formula, is 8.56 fs.", "In μΩ cm, the resistivity is 1207 λ_tr over the square of the plasma energy in eV, times 0.83 for how fully 300 K excites the phonons, and times 0.82 for the rest: the current favours the states that scatter least, and the bands change within kT of the Fermi level. With only the temperature and the phonons' excitation changed, as in Ziman's formula, it rises by 0.435% per K at 300 K, and falls to 4.83 μΩ cm at 77 K, where that formula errs high. Half of the resistivity at 77 K comes from phonons under 14.1 meV.", "The mean free path, weighted by the current, is 3.50 nm. A square wire 8 nm wide along c, the best of three directions at right angles, would have 28.4 μΩ cm, if its walls scatter every electron diffusely. Wires in other directions may differ: in our two tests on cubic metals, they gave up to 7% more in NiAl, and about twice as much in ReO₃.", "By Drude's formula, the resistivity is scaled from the plasma energy on the Fermi surface's mesh to the converged one. The mean free path isn't scaled, and its change with the mesh isn't given. With an eighth of the points on the mesh for the Fermi surface, the resistivity comes out 2% lower, and changes by up to 3% along single directions, and the wire's differs by 1%. The full mesh's density of states is within 3% of the converged one. The phonons' own mesh wasn't refined. The phonons were calculated directly at none of the wavevectors that would double the primitive cell, so an instability there could be missed.", "The remaining notes are on the crystal's structure and ground state.", "In its magnetic order, a distortion shifts atoms by up to 0.03 Å, which is averaged out in the structure that is given."]}, "run_times": {"this_property": ["Our DFT code, r²SCAN single point (4 atoms, 180 k-points): 8 s on 4 vCPUs (Intel Xeon).", "Our DFT code, r²SCAN relaxation (4 atoms, 800 k-points, 6 steps): 10 s on 4 vCPUs (AMD EPYC).", "Our DFT code, r²SCAN relaxation (4 atoms, 4,536 k-points, 3 steps): 15 s on 16 vCPUs (AMD EPYC).", "Our DFT code, r²SCAN DFPT electron–phonon coupling with its ground state, Boltzmann resistivity and Eliashberg equations (4 atoms, 9×9×9 k-mesh, 3×3×3 q-mesh, 22×22×22 fine k- and q-mesh): 15 min on 16 vCPUs (AMD EPYC).", "Together these used 4.1 vCPU-hours."]}}